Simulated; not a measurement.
{"formula": "TiTa6W5", "space_group": "Immm", "property": "optical response and colour of a metal", "method": {"name": "r²SCAN", "program": "dft", "known_error": "In our tests on 21 metals, its reflectance near 633 nm missed the measured one by 4 percentage points in the median, but by 19 to 28 in copper, TiN and AuAl₂, and in an earlier test by 38 in VN."}, "notes": ["The spectrum is that of independent particles, without local fields or spin–orbit coupling. The free electrons' damping isn't calculated, but taken as 0.1 eV. The transitions between bands are smeared by 0.1 eV, and their lifetimes, which would smooth peaks and dips, are left out.", "A reflectance is a flat surface's at normal incidence, and the colour is that of its mirror reflection in daylight. They and ε are means over polarisations. The film is free-standing and has that mean ε, and the sunlight is AM1.5G. The sphere is far smaller than the wavelength, and a value for a range is a mean over photon energy.", "The lowest plasmon is taken as the first energy at which ε₁ rises through zero with an ε₂ under 2, or under 5 if that zero is sharp. The strongest peak of energy loss can lie far higher. Over 8 eV ε₁ often grazes zero, so the plasmon can be many eV wide, and another zero could have counted. Its energy hasn't been tested against measurement."], "values": {"unscreened_plasma_energy_of_free_electrons_eV": 6.09, "least_unscreened_plasma_energy_over_polarisations_eV": 5.67, "polarisation_of_plasmon_and_onset": "along b", "lowest_plasmon_eV": 23.39, "interband_onset_eV": null, "reflectance_percent": {"450 nm": 48, "550 nm": 47, "633 nm": 51, "650 nm": 52}, "permittivity_at_633_nm": {"ε1": -1.2, "ε2": 16}, "interband_ε2": {"0.5 eV": 108, "0.75 eV": 62, "1 eV": 25, "1.25 eV": 18, "1.5 eV": 16, "2 eV": 15, "3 eV": 18, "5 eV": 20}, "plasmonic_quality_−ε1/ε2_at_633_nm": 0.08, "colour_CIELAB": {"L*": 75, "a*": 3, "b*": 1, "C*": 3}, "sunlight_absorbed_by_an_opaque_piece_percent": 36, "daylight_through_a_10_nm_film_percent": 28, "width_of_hyperbolic_range_eV": 0.0, "absorption_of_a_small_sphere_in_water_um2_per_um3": {"400 to 700 nm": 14, "700 to 1350 nm": 5.2}, "mean_interband_ε2_from_800_to_2500_nm": 41}, "structure": {"cell": {"a": 4.56, "b": 6.47, "c": 13.746}, "sites": [["Ti", "2a", 0, 0, 0], ["Ta", "4h", 0, 0.2452, 0.5], ["Ta", "8l", 0, 0.2526, 0.1684], ["W", "2d", 0.5, 0, 0.5], ["W", "4i", 0, 0, 0.3324], ["W", "4j", 0.5, 0, 0.1627]], "relaxed_in": "r²SCAN", "starting_structure": "a calculated one from the Alexandria database"}, "ground_state": {"method": "r²SCAN", "program": "dft", "energy_above_hull_meV_per_atom": 13, "magnetic_order": "none"}, "notes_on_the_results": {"notes": ["The free electrons' plasma energy is 6.09 eV (5.9 along a, 6.7 along b and 5.7 along c). The plasmon is given for light polarised along b, where the crystal conducts best. That polarisation's ε₁ first rises through zero at 2.08 eV, but with an ε₂ of 16 that is too damped to count as a plasmon. The lowest zero that is sharp, or has little loss, is the plasmon at 23.39 eV.", "Up to 8 eV, the mean ε₂ of the transitions between bands has a local peak of 20 at 5.0 eV. For light polarised along b, the ε₂ of the transitions between bands is already over 1 at 0.3 eV, the lowest energy that is looked at, so no onset is given. A clear window, in which it stays under 1 just above the plasmon, is looked for only where the plasmon lies under 5 eV.", "At 633 nm, depending on the polarisation, it reflects 51% along a, 53% along b and 50% along c, a contrast of 2 points by the unrounded values.", "The absorption of a small sphere of it in water has no strong, clear peak between 0.5 and 5 eV. The sphere's plasmon needs ε₁ near −3.5 and a small ε₂.", "From 2.02 eV to 2.11 eV, ε₁ is negative for one polarisation and positive for another. But to count as hyperbolic it has to be larger in size than ε₂ in both, and no such range is 0.05 eV wide. Within that stretch it comes nearest at 2.05 eV, where ε is −0.39 + 16i along a, −0.50 + 16i along b and 0.44 + 16i along c."]}, "run_times": {"this_property": ["r²SCAN single point with independent-particle optics (12 atoms, 320 k-points, 160-point k-mesh for the optics, 205 bands, k·p interpolation between the k-points): 4.0 min on 4 vCPUs (AMD EPYC)."]}}